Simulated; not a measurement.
{"fragment": "CH3", "formula": "CH3", "covered_by": "Cl*, 10 in the cell, or 8.5 a nm²", "face": "CoSi(100)", "about": "Part of a network of reactions for the thermal atomic layer deposition of CoSi on itself. The slab was cut from the crystal at rev-vdW-DF2's lattice (a = 4.419 Å), and is 7.5 Å thick, with its lowest 50% of atoms held and Co and Si outermost. In rev-vdW-DF2 it had the lowest surface energy, by only 1 to 3%, of 29 endings of 6 low-index faces that aren't polar, each in its smallest cell, at chemical potentials midway between those of the film's equilibria with its two neighbouring solids. In rev-vdW-DF2's tests of this slab with Cl, CO and an adatom, a finer k-mesh than the energies' moved an energy of adsorption by up to 0.008 eV (0.5%), a wider cell (where the site was the same) by 0.005 eV (0.3%), and more held layers by 0.01 eV (0.7%), where the percentages are of those energies' mean size. The clean slab has no moment in rev-vdW-DF2, but r²SCAN+rVV10 has a magnetic state that is 20 meV an atom lower, which isn't used.", "method": "Plane-wave PAW DFT in our DFT code. rev-vdW-DF2 made the structures and vibrations, from starts that learned potentials proposed, and r²SCAN+rVV10, optB88-vdW and RPBE are single points on those structures. optB88-vdW is close kin to rev-vdW-DF2, so their agreement shows little. RPBE has no dispersion, so it binds large fragments too weakly, to the slab and to each other. A star marks what is adsorbed. Energies are electronic, with no zero-point energy unless they say so. PET-MAD ran with D3 dispersion. The slab is Co48Si48, with its lowest 48 atoms held, in a cell of 1.17 nm² by 22.5 Å, with a dipole correction. Its k-mesh is 2×2 shifted for structures and 3×3 for energies, which are extrapolated from a Gaussian smearing of 0.2 eV. Each energy had a search for lower electronic states. rev-vdW-DF2's also tested for a magnet, and the other methods have spin only where it found one. In a bond or a structure the slab's atoms are marked (s) and the layer's (l), and z is from the slab's highest atom under the layer alone. Atoms count as bonded within 1.22 times the sum of their covalent radii plus 0.1 Å, and hollows of different stacking aren't told apart. Wavenumbers are with the slab held still, so by the reduced mass the stretch of a bond to one of its atoms is too low, by up to about half where that atom is much the lighter. The layer is held still too, so the stretch of a heavy atom's bond to one of its light atoms can be several times too low. The layer's copies are spectators, and whatever the equation names is added to them. Every structure has that same count, which stay whole on the slab but are arranged anew, and its energy is taken against the layer alone, as its own search arranged it, which needn't be the lowest way. What is added can squeeze the spectators into the rest of a small cell, which can cost more than on a wide face at this coverage. Only a metal atom that is added, bare or in a complex, may bond to spectators, and not if one of its ligands is their like. Any other bond to one counts as another species, and so as another step. Whether such a layer would form, or last at a process's temperature, isn't tested here.", "the_layer_alone_in_rev-vdW-DF2": {"copies_by_their_bonds": {"Cl to 1 Co and 1 Si": 8, "Cl to 1 Si": 2}, "it_rebuilds_the_face": "It moves atoms of the slab by up to about 1.1 Å."}, "known_errors": ["Against 9 binding energies of H, O and small molecules on Ru, Rh and Ir, derived from measurements, the mean absolute error was 0.33 eV (29% of the mean size) in rev-vdW-DF2, 0.49 (43%) in r²SCAN+rVV10, 0.33 (29%) in optB88-vdW and 0.29 (25%) in RPBE. In rev-vdW-DF2, all of them were too strong. RPBE's error is mostly that of NH₃ and two alkanes, which it binds too weakly or not at all. In rev-vdW-DF2, 7 differences between them of over 0.2 eV (0.61 on average) were 25% off, and 100% had the right sign. So rev-vdW-DF2 missed our pass mark (0.2 eV and 25%, with differences under 50% off and 85% right in sign). Trends between faces are barely tested. No measured case had a halogen, a precursor or a large ligand, or was on Mo or a compound.", "That check is of clean faces. Among spectators only two values were checked, water's binding among O on Ru and CO's barrier to burning among O on Rh (with 0.44 of a layer, against the measured 0.5), and the mean absolute error was 0.18 eV (20% of the mean size) in rev-vdW-DF2, 0.33 (37%) in r²SCAN+rVV10, 0.18 (21%) in optB88-vdW and 0.27 (30%) in RPBE. These are too few for a pass.", "A lower arrangement may exist. A fragment that is no step's reactant has seldom had such a start.", "Of 161 random states and tops on covered faces, a search twice as long from another seed found one lower by over 0.1 eV for 29 (18%), by 1.12 eV at most, and only a higher one for 25. It found one for 1 of the 2 that had none.", "In 14 random cases with no spin in the narrower cells, VASP's r²SCAN+rVV10 gave the saddles' heights over their two ends within 0.008 eV of this program's on average (1.0% of their mean size), and 0.04 eV at worst."], "search": "The learned potential PET-MAD relaxed 124 starts, and then 64 changes to the lowest. Some were set aside, as it bonded to a spectator (22 starts); one of the slab's atoms left its site (4 starts). Another learned potential relaxed the lowest again. DFT relaxed 5 of the proposed structures.", "reaction": "CH3(g) → CH3*", "its_energy_eV": {"covered": {"rev-vdW-DF2": -1.25, "r²SCAN+rVV10": -1.08, "optB88-vdW": -1.23, "RPBE": -0.35, "range": "0.90 eV, 92% of their mean size (0.17 eV without RPBE)", "signs": "agree"}, "clean": {"rev-vdW-DF2": -2.3, "r²SCAN+rVV10": -2.27, "optB88-vdW": -2.23, "RPBE": -1.78}}, "rise_from_the_clean_face_eV": {"rev-vdW-DF2": 1.05, "r²SCAN+rVV10": 1.19, "optB88-vdW": 1.0, "RPBE": 1.43, "range": "0.43 eV, 37% of their mean size (0.19 eV without RPBE)", "signs": "agree"}, "in_rev-vdW-DF2": {"bonded": "C to 1 Si", "bonded_on_the_clean_face": "C to 1 Co and 1 Si; H to 1 Co", "bonds_to_the_slab_Å": {"C1–Si(s)": [1.9]}, "own_bonds_Å": {"C1–H2": 1.1, "C1–H3": 1.1, "C1–H4": 1.09}, "bader_charge_e": -0.57, "bader_charges_e": {"C1": -0.69, "H2": 0.05, "H3": 0.04, "H4": 0.03}, "work_function_eV": {"the_layer_alone": 5.66, "with_it": 5.68}, "to_the_nearest_spectators_Å": ["H4–Cl(l) 2.53", "H3–Cl(l) 2.68", "C1–Cl(l) 3.02"], "structure_Å": "C1 0.00 0.00 1.32; H2 0.67 0.67 1.88; H3 -1.03 0.22 1.63; H4 0.25 -1.04 1.54; Si(s) 0.26 0.36 -0.52; Cl(l) -1.10 -3.18 1.37; Cl(l) -3.52 -0.76 1.40; Cl(l) -0.35 3.00 1.24"}, "notes_on_the_results": {"doubts": ["CH3*, with the layer, moves an atom of the slab by about 1.18 Å, so it doesn't simply lie on the face as that was cut."]}, "run_times": ["a search for a fragment's layers with the learned potential PET-MAD (114 atoms): 3,923 s on 16 vCPUs (AMD EPYC).", "anneals by molecular dynamics, and relaxations with a learned potential, and not DFT (106 atoms): 85 s on one shared H100.", "relaxations with a learned potential, and not DFT, 2 runs (106 to 110 atoms): 1 s each on one shared H100.", "rev-vdW-DF2 relaxation of a slab in our DFT code, 10 runs (106 to 110 atoms): 65 to 282 s each on 16 vCPUs (AMD EPYC, Intel Xeon).", "rev-vdW-DF2 single point on a slab in our DFT code, with a search for lower electronic states, 4 runs (106 to 110 atoms): 41 to 604 s each on 16 vCPUs (AMD EPYC).", "a search for a fragment's poses with the learned potential PET-MAD (100 atoms): 134 s on 16 vCPUs (AMD EPYC).", "a search for a fragment's poses among spectators with the learned potential PET-MAD (110 atoms): 664 s on 16 vCPUs (Intel Xeon).", "r²SCAN+rVV10 single point on a slab in our DFT code, with a search for lower electronic states, 2 runs (106 to 110 atoms): 197 to 230 s each on 16 vCPUs (AMD EPYC).", "optB88-vdW single point on a slab in our DFT code, with a search for lower electronic states, 2 runs (106 to 110 atoms): 70 to 214 s each on 16 vCPUs (AMD EPYC, Intel Xeon).", "RPBE single point on a slab in our DFT code, with a search for lower electronic states, 2 runs (106 to 110 atoms): 55 to 87 s each on 16 vCPUs (AMD EPYC, Intel Xeon).", "rev-vdW-DF2 force constants of an adsorbate by finite differences in our DFT code (110 atoms): 1,626 s on 16 vCPUs (Intel Xeon)."]}